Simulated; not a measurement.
{"formula": "LiAcPuO5", "space_group": "C2/c", "property": "refractive index and optical absorption", "method": {"name": "r²SCAN by independent particles, moved to HSE06's gap, without excitons, local fields, phonons or spin–orbit coupling", "program": "dft", "known_error": "We have no test on magnets, and in our tests on 54 other crystals with direct gaps over 1.2 eV, it missed the refractive index measured below the gap by 3% on average."}, "notes": ["Spin–orbit coupling, which is left out, splits a partly filled f shell, and may change the gap and this spectrum markedly.", "The onsets share the error of HSE06's gap. We have no test on such magnets, and in our tests on four magnetic dioxides of actinides HSE06 missed the measured gap by 0.3 eV on average.", "The remaining notes are on the crystal's structure and ground state.", "A partly filled 5f shell has several states in r²SCAN, and a calculation can end in one that is up to 0.1 eV per atom above the lowest, with another gap and another ranking of the magnetic orders.", "r²SCAN puts the filled 5f levels of plutonium too high and the empty ones too low, so the real gap may be much wider than r²SCAN's, as it was by 1.5 to 2 eV in our tests of three dioxides.", "With spin–orbit coupling a gap in r²SCAN is usually too narrow, so it needn't be nearer the real one than the gap without.", "r²SCAN can choose the wrong magnetic order, or give one to a crystal that really has none."], "caution": "Some of these results are doubtful; see the notes after them.", "structure": {"cell": {"a": 7.065, "b": 9.708, "c": 8.093, "beta": 116.72}, "sites": [["Li", "4e", 0, 0.0589, 0.25], ["Ac", "4e", 0, 0.4262, 0.25], ["Pu", "4c", 0.25, 0.25, 0], ["O", "4e", 0, 0.6782, 0.25], ["O", "8f", 0.048, 0.2054, 0.0944], ["O", "8f", 0.2383, 0.4524, 0.086]], "relaxed_in": "r²SCAN", "starting_structure": "a calculated one from the Alexandria database"}, "values": {"refractive_index_at_long_wavelengths": 2.03, "electronic_permittivity": 4.13, "refractive_index_at_589_nm": 2.12, "refractive_index_at_589_nm_by_polarisation": {"along b": 2.07, "nearly perpendicular to the bc plane": 2.12, "at 5° from c": 2.15}, "birefringence_at_long_wavelengths": 0.083, "birefringence_at_589_nm": 0.081, "abbe_number": null, "onset_of_direct_absorption_at_1_per_μm_eV": 2.78, "onset_above_band_gap_eV": 0.07, "onset_of_direct_absorption_at_10_per_μm_eV": 2.84, "direct_absorption_at_589_nm_per_μm": 0, "efficiency_of_an_ideal_solar_cell_0.5_μm_thick_by_direct_absorption_percent": 5.7}, "ground_state": {"method": "r²SCAN", "program": "dft", "energy_above_hull_meV_per_atom": 34, "magnetic_order": "antiferromagnetic", "kind_of_order_is_decided_in_this_method": false}, "notes_on_the_results": {"notes": ["Every transition is moved up by 1.72 eV, which makes the least direct gap 2.72 eV, as in HSE06. That is also its band gap.", "The transition across r²SCAN's least direct gap is forbidden or nearly so: its Kane energy 2|p|²/m is under 0.01 eV. No transition at that point up to 3.0 eV higher has a mean Kane energy of 1 eV.", "Some polarisation reaches 1 per μm at 2.78 eV, and each has done so by 3.36 eV. But they don't all reach it at once until 3.72 eV.", "Up to 10 eV, the mean ε₂, smoothed by 0.1 eV, has 5 peaks, of which the lowest in energy and the most prominent are 1.5 at 2.9 eV, 4.0 at 6.6 eV, 4.1 at 7.4 eV and 4.2 at 8.3 eV.", "The mean index rises by 0.1084 from 656 to 486 nm, for an Abbe number of 10.3, which doesn't count, since the crystal absorbs at or near those wavelengths.", "Sunlight (AM1.5G) offers 3.8 mA/cm² above the band gap of 2.72 eV, of which a film 500 nm thick on a mirror, with no reflection at its front, absorbs 2.6. With only the radiative loss of a perfect absorber with that gap, a film's efficiency would be 5.7%. That is as uncertain as the absorption near the edge.", "The shift exceeds the gap that it corrects, so the strength of the absorption near the edge is uncertain. Where that absorption is strong, the index is uncertain too, even at long wavelengths. In a magnet one shift for all transitions is crude, and those within an ion's own shell, which colour many such crystals, are missing. With Pu, spin–orbit coupling could lower the edge by anything from almost nothing to about 1.2 eV, and no value from this spectrum is corrected for that. If p, d or f levels of Pu form a band edge, spin–orbit coupling mixes them, which can brighten a weak or forbidden transition, though not one that parity forbids, and can shrink the spread between polarisations. r²SCAN misplaces the f levels of Pu, so the transitions from or to them are unreliable.", "The remaining notes are on the crystal's structure and ground state.", "The ground state's moments on plutonium are the spins alone, without the orbital moments that spin–orbit coupling brings. The real moments on plutonium, and their order, may be quite different, or they may vanish.", "The magnetic order is undecided, since the lowest states are too close to rank with confidence.", "The gap depends on the order: in r²SCAN and on the same k-points, another state, with a net moment of 2.0 μB per formula unit, has a gap that is 0.08 eV narrower.", "The ground state's band edges weren't searched for again with spin–orbit coupling, so its gap with that may be too wide."]}, "run_times": {"this_property": ["HSE06 single point with band energies, 2 runs (32 atoms, 8 k-points, bands at 3 k-points, spin-polarised): 8.4 to 10 min each on 32 vCPUs (Intel Xeon).", "PBEsol+U single point, 2 runs (32 atoms, 6 k-points, spin-polarised): 30 to 61 s each on 4 vCPUs (Intel Xeon).", "PBEsol+U search for the lowest filling of the orbitals (32 atoms, 6 k-points, spin-polarised, light settings): 10 min on 4 vCPUs (Intel Xeon).", "r²SCAN single point with independent-particle optics, 2 runs (32 atoms, 90 k-points, spin-polarised): 2.1 min (1 k-point for the optics, 138 empty bands) and 80 min (199 empty bands, k·p interpolation between the k-points) on 16 vCPUs (Intel Xeon).", "Together these used 33 vCPU-hours."]}}